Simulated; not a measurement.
{"step": "Al(CH3)3* → Al(CH3)2* + CH3*", "face": "D0₂₃-ZrAl₃(110)", "about": "Part of a network of reactions for the thermal atomic layer deposition of ZrAl3 on itself. The slab was cut from the crystal at rev-vdW-DF2's lattice (a = 4.007, c = 17.296 Å), and is 8.6 Å thick, with its lowest 57% of atoms held and Al outermost. In rev-vdW-DF2 it had the lowest surface energy of 26 endings of 5 low-index faces that aren't polar, each in its smallest cell, at chemical potentials midway between those of the film's equilibria with its two neighbouring solids. In rev-vdW-DF2's tests of this slab with Cl, CO and an adatom, a finer k-mesh than the energies' moved an energy of adsorption by up to 0.03 eV (1.9%), a wider cell (where the site was the same) by 0.01 eV (0.7%), and more held layers by 0.05 eV (3.6%), where the percentages are of those energies' mean size. The film is taken to be this form of the crystal, though it may grow in another, or be amorphous.", "method": "Plane-wave PAW DFT in our DFT code. rev-vdW-DF2 made the structures and vibrations, from starts that learned potentials proposed, and r²SCAN+rVV10, optB88-vdW and RPBE are single points on those structures. optB88-vdW is close kin to rev-vdW-DF2, so their agreement shows little, and RPBE has no dispersion, so it binds large fragments too weakly. A star marks what is adsorbed. Each fragment is alone in its cell on a clean face, where a film that grows is crowded and rough. Energies are electronic, with no zero-point energy unless they say so. The slab is Al66Zr18, with its lowest 48 atoms held, in a cell of 1.47 nm² by 25 Å, with a dipole correction. Its k-mesh is 2×2 shifted for structures and 3×3 shifted for energies, which are extrapolated from a Gaussian smearing of 0.2 eV. Each energy had a search for lower electronic states. rev-vdW-DF2's also tested for a magnet, and the other methods have spin only where it found one. Wavenumbers are with the slab held still, so by the reduced mass the stretch of a bond to one of its atoms is too low, by up to about half where that atom is much the lighter. Reactants and products are each at their lowest found, and apart, from runs that aren't among those timed here. For a metal complex that any cycle doses, a whole silane, H2, O2, O3 and N2O, that is only among the forms in which it lands from the gas. Free molecules and solids were relaxed in rev-vdW-DF2 too, in cells and meshes of their own, and each method has one cutoff for them and the slab. Atoms count as bonded within 1.22 times the sum of their covalent radii plus 0.1 Å, and hollows of different stacking aren't told apart.", "search": "The learned potential PET-MAD began 18 scans and 40 guesses with the bonds half made, and refined the lowest, which it also tried at 24 other places. Another learned potential climbed from 32 copies of the lowest tops. DFT tried 1 of the lowest paths, and a lower one may exist. Moves between sites and conformers are taken to be faster than the step. One calculator jumped between all these structures, which is the likely cause of any warning on its trajectory's energy.", "known_errors": ["Against 15 barriers of small molecules on Ru, Rh, Ir and NiAl, derived from measurements (three are those of functionals that match molecular beams, one of them RPBE), the mean absolute error was 0.41 eV (46% of the mean size) in rev-vdW-DF2, 0.50 (55%) in r²SCAN+rVV10, 0.35 (39%) in optB88-vdW and 0.16 (18%) in RPBE. On average rev-vdW-DF2 put the 7 from the gas 0.56 eV (77%) too low, the 5 splittings on the surface 0.29 eV (31%) too low and the 3 recombinations 0.28 eV (22%) too high. In rev-vdW-DF2, 29 differences between them of over 0.2 eV (0.87 on average) were 58% off, and 86% had the right sign. So rev-vdW-DF2 missed our pass mark (0.2 eV and 25%, with differences under 50% off and 85% right in sign). RPBE met it. Trends between faces are barely tested. No measured case had a halogen, a precursor or a large ligand, or was on Mo or a silicide.", "In all 26 whole reactions that were checked against tabulated enthalpies (of metal halides, carbonyls and RuO₄), all four methods put the way from the gaseous precursor to the film too far uphill, by a mean 1.6 to 1.9 eV a molecule (47% to 57% of the mean size). Their spread doesn't show this error, and how it's shared among the steps is unknown.", "A random 162 steps were searched again on PET-MAD alone, about three times as hard and from another seed. In rev-vdW-DF2 its top was over 0.1 eV lower (about 14% of a typical barrier) in 24, and that much higher in 11. Only 10 of the lower ones were converged saddles that lead to the products, and those were at most 0.5 eV lower.", "As a test of the program alone, VASP made r²SCAN+rVV10 single points on the same structures for 1099 steps of smaller fragments without spin. Its barriers differed from our DFT code's by a mean 0.004 eV (0.6% of their mean size), and by at most 0.03."], "outcome": "The top is a saddle that was converged on DFT's forces, with a negative curvature along its mode. DFT relaxations from its two sides gave the structures before and after it. Those could stop at 0.05 eV/Å, so either may be a shelf and no true minimum.", "top_above_the_reactants_eV": {"rev-vdW-DF2": 0.01, "r²SCAN+rVV10": 0.04, "optB88-vdW": 0.01, "RPBE": 0.01, "range": "0.03 eV, of values near zero (0.03 eV without RPBE)"}, "top_above_the_free_molecule_eV": {"rev-vdW-DF2": -1.22, "r²SCAN+rVV10": -1.4, "optB88-vdW": -1.16, "RPBE": -0.35, "range": "1.05 eV, 102% of their mean size (0.24 eV without RPBE)", "signs": "agree"}, "reaction_energy_eV": {"rev-vdW-DF2": 0.03, "r²SCAN+rVV10": 0.13, "optB88-vdW": 0.02, "RPBE": -0.11, "range": "0.24 eV, of values near zero (0.11 eV without RPBE)", "signs": "differ, but only by RPBE's"}, "rates": {"about": "By transition-state theory, at kT/h over the highest in free energy of the top and the two sides, with no tunnelling, diffusion or count of equivalent paths. Where two fragments meet, a constant is per site, and is to be multiplied by both coverages. The adsorbate's atoms vibrate harmonically on a rigid slab, with imaginary modes and those under 50 cm⁻¹ raised to that, which understates the entropy of what is loosely bound.", "°C": [200, 300, 400], "forward": {"rev-vdW-DF2_zero_point_change_to_the_top_eV": -0.01, "rev-vdW-DF2_prefactor_over_the_top_at_300_°C_per_s": "4.3e+12", "log10_rate_constant_per_s": {"rev-vdW-DF2": [12.6, 12.6, 12.7], "r²SCAN+rVV10": [12.3, 12.4, 12.5], "optB88-vdW": [12.6, 12.6, 12.7], "RPBE": [12.7, 12.7, 12.7], "range": [0.4, 0.3, 0.2], "range_without_RPBE": [0.3, 0.2, 0.2]}}, "backward": {"rev-vdW-DF2_zero_point_change_to_the_top_eV": 0.01, "rev-vdW-DF2_prefactor_over_the_top_at_300_°C_per_s": "3.4e+11", "log10_rate_constant_per_s": {"rev-vdW-DF2": [11.6, 11.6, 11.6], "r²SCAN+rVV10": [12.4, 12.3, 12.1], "optB88-vdW": [11.6, 11.6, 11.5], "RPBE": [10.2, 10.4, 10.6], "range": [2.2, 1.9, 1.5], "range_without_RPBE": [0.8, 0.7, 0.6]}}, "from_the_gas": {"about": "Of an ideal gas that is trapped at every collision, and then either leaves or takes this step, on 15 sites a nm².", "collisions_per_site_and_s_at_10_Pa": [9500.0, 8600.0, 8000.0], "log10_chance_per_collision": {"rev-vdW-DF2": [0.0, 0.0, 0.0], "r²SCAN+rVV10": [0.0, 0.0, 0.0], "optB88-vdW": [0.0, 0.0, 0.0], "RPBE": [-2.5, -3.0, -3.3], "range": [2.5, 3.0, 3.3], "range_without_RPBE": [0.0, 0.0, 0.0]}}}, "in_rev-vdW-DF2": {"apart": {"Al(CH3)3*": "Al to 2 Al and 1 Zr; C to 1 Al (×2)", "Al(CH3)2*": "Al to 3 Al and 1 Zr; C to 1 Al", "CH3*": "C to 1 Al"}, "along_the_path": {"before": {"eV_against_the_top_on_the_structures_mesh": -0.01, "parting_Al1–C6_Å": 2.27, "bonded": "Al to 2 Al and 1 Zr; C to 1 Al (×2)"}, "top": {"eV_against_the_top_on_the_structures_mesh": 0.0, "parting_Al1–C6_Å": 2.56, "bonded": "Al to 2 Al and 1 Zr; C to 1 Al (×2)"}, "after": {"eV_against_the_top_on_the_structures_mesh": -0.17, "parting_Al1–C6_Å": 3.31, "bonded": "Al to 4 Al and 1 Zr; C to 1 Al (×2)"}}, "at_the_top": {"bonds_to_the_slab_Å": {"Al1–Al(s)": [2.61, 2.68], "Al1–Zr(s)": [2.89], "C6–Al(s)": [2.09], "C10–Al(s)": [2.19]}, "own_bonds_Å": {"Al1–C2": 1.97, "Al1–C10": 2.25}, "bader_charge_e": -1.19, "bader_charges_e": {"Al1": 1.13, "C2": -0.7, "C6": -0.78, "C10": -0.86}, "work_function_eV": {"clean": 4.21, "with_it": 4.0}, "d_band_centre_of_the_bonded_atoms_when_clean_eV": 1.24, "largest_move_of_a_slab_atom_Å": 0.16, "wavenumbers_cm-1": "81i 70 92 100 116 132 147 152 186 202 249 267 368 399 504 550 617 623 649 654 666 1170 1179 1198 1377 1381 1391 1396 1397 1410 2905 2907 2918 2958 2970 2987 2994 3000 3007", "structure_Å": "Al1 0.00 0.00 1.41; C2 -1.01 0.69 2.95; H3 -2.08 0.45 2.85; H4 -0.66 0.28 3.91; H5 -0.93 1.79 3.00; C6 -0.13 -2.43 2.20; H7 0.21 -3.48 2.33; H8 0.41 -1.89 2.99; H9 -1.21 -2.41 2.45; C10 2.09 0.15 2.23; H11 1.65 -0.34 3.12; H12 2.15 1.23 2.44; H13 3.13 -0.23 2.24; Zr(s) -0.27 0.14 -1.46; Al(s) 2.24 -0.31 0.10; Al(s) 0.24 -2.36 0.15"}}, "notes": ["Past the top further bonds part, to give Al(CH3)* + 2 CH3*, so the path doesn't end at the equation's products, and any backward rate follows only from detailed balance.", "In r²SCAN+rVV10 the top lies below the reactants or the products, so the barrier is only the rise to the higher of those."], "doubts": ["Some of these results are doubtful; see the notes after them."], "notes_on_the_results": {"doubts": ["On PET-MAD the molecule broke as it landed in 23 of 112 tries, so it probably also has a faster way to split than this one."]}, "run_times": ["a search for a fragment's poses with the learned potential PET-MAD (97 atoms): 1,064 s on 16 vCPUs (AMD EPYC).", "a search for a step's saddles with the learned potential PET-MAD (97 atoms): 836 s on 16 vCPUs (AMD EPYC).", "rev-vdW-DF2 search for a saddle and its ends in our DFT code, with the learned potential PET-MAD choosing the steps (97 atoms): 287 s on 16 vCPUs (AMD EPYC).", "rev-vdW-DF2 relaxation of a slab in our DFT code (84 atoms): 34 s on 16 vCPUs (Intel Xeon).", "rev-vdW-DF2 single point on a slab in our DFT code, with a search for lower electronic states, 3 runs (84 to 97 atoms): 63 to 272 s each on 16 vCPUs (AMD EPYC, Intel Xeon).", "r²SCAN+rVV10 single point on a slab in our DFT code, with a search for lower electronic states, 2 runs (84 to 97 atoms): 99 to 226 s each on 16 vCPUs (AMD EPYC).", "optB88-vdW single point on a slab in our DFT code, with a search for lower electronic states, 2 runs (84 to 97 atoms): 51 to 56 s each on 16 vCPUs (AMD EPYC, Intel Xeon).", "RPBE single point on a slab in our DFT code, with a search for lower electronic states, 2 runs (84 to 97 atoms): 31 to 74 s each on 16 vCPUs (AMD EPYC, Intel Xeon).", "searches for saddles and their ends with a learned potential, and not DFT (97 atoms): 21 s on one shared H100.", "rev-vdW-DF2 force constants of an adsorbate by finite differences in our DFT code, 3 runs (97 atoms): 779 to 1,271 s each on 16 vCPUs (AMD EPYC, Intel Xeon)."]}